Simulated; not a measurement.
{"formula": "Rb4(O2)Br3", "space_group": "C2/c", "property": "orbital make-up of the electronic states", "method": {"name": "r²SCAN+rVV10, with Löwdin's projections of the states", "program": "our DFT code", "known_error": "In our tests on 61 crystals, our DFT code and VASP agreed within 0.05 eV on a centre and 1 point on a share nine times in ten, but another choice of orbitals often changes a share by 10 to 60% of itself, and typically moves a centre by 0.1 eV, or by 0.3 for an early metal's d and 0.7 for a metal's p."}, "notes": ["Our DFT code projects the states on free atoms' orbitals, made orthogonal by Löwdin's method, and our own script averages over energy, so counts and shares are approximate.", "A shell's centre is the mean energy of the middle 80% of its filled states, over all its element's atoms, and its marks are the means around their 10% and 90% points. Its count includes its share of the bonds, so a formally empty shell has one too.", "What a shell has below the lowest energy that is counted, as in the 2s bands of N, O and F, is left out, so its count can be short.", "Energies are from the valence-band top, and states are counted down to −12 eV, or −17 for Rb 4p. A shell may have gaps between its marks, so its centre is a mean and needn't be a level. Weight in a distant band can pull a mark far out, and the centre too.", "The shares of the highest filled and the lowest empty state are means over any states that are degenerate with them. Those within 0.3 eV can differ, since a flatter band nearby can outweigh that state.", "The rest of the states lies in shells that aren't named, such as most elements' outer s, or in no orbital, as between the atoms. Most metals' empty p shells aren't projected on, so their neighbours' counts and shares take in part of that weight.", "These states are calculated without spin–orbit coupling, which would split Br 4p and Rb 4p.", "The remaining notes are on the crystal's structure and ground state.", "Where the moments lie on non-metals, the gap in r²SCAN+rVV10 can be far narrower than a hybrid functional's.", "r²SCAN+rVV10 can choose the wrong magnetic order, or give one to a crystal that really has none."], "caution": "The crystal's structure or ground state is in some doubt; see the notes after the results.", "structure": {"cell": {"a": 15.433, "b": 9.015, "c": 8.636, "beta": 90.07}, "sites": [["Rb", "8f", 0.0662, 0.2249, 0.0177], ["Rb", "8f", 0.2168, 0.4622, 0.3385], ["O", "8f", 0.2494, 0.2842, 0.0686], ["Br", "4e", 0, 0.5232, 0.25], ["Br", "8f", 0.1324, 0.1173, 0.3902]], "relaxed_in": "r²SCAN+rVV10", "starting_structure": "a calculated one from the Alexandria database"}, "values": {"filled_shells": {"Rb 4p": {"electrons_per_atom": 6.0, "centre_eV": -10.56, "lower_mark_eV": -10.8, "upper_mark_eV": -10.4}, "O 2p": {"electrons_per_atom": 4.3, "centre_eV": -4.18, "lower_mark_eV": -6.6, "upper_mark_eV": -0.2}, "Br 4p": {"electrons_per_atom": 5.8, "centre_eV": -2.11, "lower_mark_eV": -2.4, "upper_mark_eV": -1.8}}, "shares_within_0.3_eV_of_the_valence_band_top_percent": {"O 2p": 96, "the rest": 4}, "shares_within_0.3_eV_of_the_conduction_band_bottom_percent": {"O 2p": 94, "Br 4p": 2, "the rest": 4}, "shares_of_the_highest_filled_state_percent": {"O 2p": 96, "the rest": 3}, "shares_of_the_lowest_empty_state_percent": {"O 2p": 93, "Br 4p": 3, "the rest": 4}, "other_spins_edge_below_the_valence_band_top_eV": 0.45, "other_spins_edge_above_the_conduction_band_bottom_eV": 2.07, "top_and_bottom_have_opposite_spins": false}, "ground_state": {"method": "r²SCAN+rVV10", "program": "our DFT code", "energy_above_hull_meV_per_atom": 42, "magnetic_order": "ferromagnetic", "kind_of_order_is_decided_in_this_method": false}, "notes_on_the_results": {"notes": ["The highest energy at which Rb 4p holds most of the states is −10.34 eV, and the next band begins 3.55 eV above that.", "The remaining notes are on the crystal's structure and ground state.", "The magnetic order is undecided, since the lowest states are too close to rank with confidence."]}, "run_times": {"this_property": ["Our DFT code, r²SCAN+rVV10 single point with density of states (18 atoms, 48 k-points, 7×7×7 k-mesh for the density of states, spin-polarised): 2.4 min on 16 vCPUs (Intel Xeon)."]}}